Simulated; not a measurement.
{"formula": "La8PdZn2", "space_group": "C2/m", "property": "electric field gradients and quadrupole couplings", "method": {"name": "r²SCAN", "program": "our DFT code", "known_error": "In our tests on 74 crystals, 83 quadrupole couplings of various elements lay typically 10% from the measured ones, and within 25% four times in five, though small ones can be far off."}, "notes": ["The gradients are for atoms at rest. Vzz is the tensor's principal value of largest size. A coupling is the size of eQVzz/h, for the isotope's tabulated quadrupole moment Q (Stone, IAEA, INDC(NDS)-0833, 2021). A site's number counts its element's sites in the structure's order.", "The gradient at Pd is what is left of large parts that cancel. In our repeats of gradients over 0.3 × 10²¹ V/m² that passed our other checks, our DFT code's and VASP's sizes differed by over a quarter at 3 of 36 sites of Pd and 12 of 55 of Pt."], "caution": "Some of these results are doubtful; see the notes after them.", "structure": {"cell": {"a": 18.746, "b": 5.308, "c": 6.92, "beta": 100.76}, "sites": [["La", "4i", 0.0896, 0, 0.4404], ["La", "4i", 0.1595, 0, 0.9504], ["La", "4i", 0.2982, 0, 0.6913], ["La", "4i", 0.4721, 0, 0.2146], ["Pd", "2a", 0, 0, 0], ["Zn", "4i", 0.3052, 0, 0.2563]], "relaxed_in": "r²SCAN", "starting_structure": "a calculated one from the Alexandria database"}, "values": {"sites": {"La1": {"Vzz_1e21_V_per_m2": -7.03, "asymmetry": 0.53, "Vzz_axis": "at 17° to its shortest bond (to Pd)", "isotope": "139La", "quadrupole_coupling_size_MHz": 35.0, "highest_NQR_line_MHz": 7.29}, "La2": {"Vzz_1e21_V_per_m2": 8.02, "asymmetry": 0.18, "Vzz_axis": "along c", "isotope": "139La", "quadrupole_coupling_size_MHz": 39.9, "highest_NQR_line_MHz": 8.53}, "La3": {"Vzz_1e21_V_per_m2": -4.67, "asymmetry": 0.77, "Vzz_axis": "at 44° to its shortest bond (to Zn)", "isotope": "139La", "quadrupole_coupling_size_MHz": 23.2, "highest_NQR_line_MHz": 4.67}, "La4": {"Vzz_1e21_V_per_m2": 2.68, "asymmetry": 0.83, "Vzz_axis": "at 69° to its shortest bond (to Pd)", "isotope": "139La", "quadrupole_coupling_size_MHz": 13.3, "highest_NQR_line_MHz": 2.65}, "Pd": {"Vzz_1e21_V_per_m2": -2.57, "asymmetry": 0.06, "isotope": "105Pd", "quadrupole_coupling_size_MHz": 41.0, "highest_NQR_line_MHz": 12.3}, "Zn": {"Vzz_1e21_V_per_m2": -2.72, "asymmetry": 0.33, "isotope": "67Zn", "quadrupole_coupling_size_MHz": 8.01, "highest_NQR_line_MHz": 2.35}}}, "ground_state": {"method": "r²SCAN", "program": "our DFT code", "energy_above_hull_meV_per_atom": 35, "magnetic_order": "none"}, "notes_on_the_results": {"notes": ["At Pd and Zn, a coarser mesh of k-points may change the gradient by up to a quarter, or by 0.04 × 10²¹ V/m² where it is small.", "Where the asymmetry is near 1, Vzz's sign and axis say little."]}, "run_times": {"this_property": ["Our DFT code, r²SCAN single point with electric field gradients, 2 runs (11 atoms): 17 s (280 k-points) and 37 s (648 k-points) on 16 vCPUs (AMD EPYC)."]}}